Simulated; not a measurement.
{"formula": "VO2", "space_group": "P2_1/c", "property": "barrier to an ion's migration", "of": {"ion": "O", "charge": -2, "mechanism": "vacancy", "path": "the easiest that leads in all three directions"}, "method": {"name": "r²SCAN+U (U = 1 eV on V) in a supercell, on paths from nudged elastic bands in the learned potential PET-OMat", "program": "The DFT code, with UPET 0.3.1 and ASE 3.30 for the paths", "known_error": "For doubly charged ions in magnets we have compared only two barriers with measurements, and r²SCAN+U was within the measured range for Co in CoO, and 0.4 eV above it for Ni in NiO, where half of that came from a saddle that ended in a higher electronic state."}, "notes": ["The barrier is the least energy, above the lowest form of one isolated vacancy, at which the hops that were found join into one network in three directions. The energy to make the vacancy, its binding to other defects, and zero-point motion are left out.", "The supercell has 72 atoms and repeats every 8.9 Å, with the crystal's lattice held. The vacancy is made by removing O²⁻, against a uniform background charge, so no polaron goes with it.", "The potential's own values come from structures that the learned potential PET-OMat relaxed and DFT didn't. The potential was trained on PBE, and has no notion of charge.", "The limiting hop is that of DFT's path, and needn't be the one that sets the potential's own barrier.", "An element's sites are numbered in the order in which the structure lists them.", "Fixed settings of the search for hops, unless a run says otherwise: BFGS relaxes the defect's forms to 0.015 eV/Å or for 150 steps, whichever comes first. A band starts with 5 to 9 images between its ends, and has springs of 1 eV/Å² and the improved tangent. FIRE moves it to 0.3 eV/Å or for 25 steps, and then, with its top image climbing and looser limits for the others, to 0.04 eV/Å or for 80 steps. A band that passes a resting place is split there. A top image that hasn't settled is then moved on its own, by BFGS. A hop is given up if its ends relax to other places, if over 0.12 eV/Å is left on its top image, or if an atom jumps over 2.2 Å between images. In a larger cell BFGS relaxes each form and saddle to 0.01 eV/Å or for 110 steps, with a saddle kept from moving along its band. Any band still running 120 minutes into the search is stopped, and so is any relaxation at 180 minutes.", "Fixed settings of DFT's correction of a hop: it takes up to 10 quasi-Newton steps, which start from the potential's force constants and move no atom over 0.2 Å. They end once the next is predicted to change the energy by under 0.02 eV, or 0.06 after the last that is allowed, and that change is added. A saddle whose first forces reach 0.15 eV/Å (rms) is also tested by a step off it.", "The remaining notes are on the crystal's structure and ground state.", "r²SCAN+U can choose the wrong magnetic order, or give one to a crystal that really has none.", "A U can give moments to a compound with one d electron that really has none, as it does the metal SrVO₃, and VO₂, whose ions really pair."], "caution": "Some of these results are doubtful; see the notes after them.", "values": {"barrier_in_all_three_directions_eV": 0.64, "hops_calculated_in_DFT": [{"between": "O2 and O2", "length_Å": 2.56, "direction": "along ⟨1 2 −1⟩", "saddle_above_the_lowest_form_eV": 0.06}, {"between": "O1 and O1", "length_Å": 2.51, "direction": "along ⟨1 2 −1⟩", "saddle_above_the_lowest_form_eV": 0.08}, {"between": "O1 and O2", "length_Å": 2.71, "saddle_above_the_lowest_form_eV": 0.6}, {"between": "O1 and O2", "length_Å": 2.72, "saddle_above_the_lowest_form_eV": 0.6}, {"between": "O1 and O1", "length_Å": 2.71, "direction": "in the bc plane", "saddle_above_the_lowest_form_eV": 0.64}, {"between": "O2 and O2", "length_Å": 2.71, "direction": "in the bc plane", "saddle_above_the_lowest_form_eV": 0.78}, {"between": "O1 and O2", "length_Å": 2.73, "saddle_above_the_lowest_form_eV": 0.79}, {"between": "O2 and O2", "length_Å": 2.68, "saddle_above_the_lowest_form_eV": 0.84}, {"between": "O1 and O2", "length_Å": 2.72, "saddle_above_the_lowest_form_eV": 0.85}, {"between": "O1 and O1", "length_Å": 2.75, "saddle_above_the_lowest_form_eV": 0.85}], "energy_above_the_lowest_form_eV": {"O1": 0.0, "O2": 0.03}, "neighbours_of_the_moving_ion": {"at_the_limiting_saddle": "1 V at 1.71 Å, 2 more V at 2.29 to 2.38 Å and 5 O at 2.41 to 2.71 Å", "nearest_other_atom_there": "V at 2.99 Å", "nearest_V_there_had_they_not_moved": "1.54 Å", "nearest_V_when_it_is_on_its_lattice_site": "3 at 1.90 to 1.96 Å"}, "by_the_learned_potential_alone": {"barrier_in_all_three_directions_without_size_correction_eV": 1.13, "energies_along_the_limiting_hop_without_size_correction_eV": [0.0, 0.36, 0.87, 1.09, 0.87, 0.31, 0.0], "limiting_hop_bows_by_Å": 0.2}}, "structure": {"cell": {"a": 5.362, "b": 4.458, "c": 5.351, "beta": 111.95}, "sites": [["V", "4e", 0.2482, 0.01, 0.2363], ["O", "4e", 0.1021, 0.7019, 0.4053], ["O", "4e", 0.4018, 0.2006, 0.6085]], "relaxed_in": "r²SCAN+U (U = 1 eV on V)", "starting_structure": "a measured one from the Crystallography Open Database"}, "ground_state": {"method": "r²SCAN+U", "program": "dft", "energy_above_hull_meV_per_atom": 0, "magnetic_order": "ferromagnetic", "kind_of_order_is_decided_in_this_method": false}, "notes_on_the_results": {"notes": ["As the potential relaxes it in this supercell, without DFT, the vacancy is lowest at O2. It is as low at O1.", "The barrier isn't corrected for the strain between the defect and its periodic copies, which is often worth 0.1 eV. The potential's correction, from a cell of 288 atoms (13.4 Å), wasn't applied, since the potential is too far from r²SCAN+U here. By a sum over point charges, the charge's interaction with its copies makes the barrier too high by about 0.5 eV divided by the static permittivity, which wasn't calculated.", "The supercell's net moment is 24.0 μB with the vacancy at rest, and 24.0 at the saddle. Each was started from one pattern of spins, and other states of the spins or orbitals, which weren't searched, could shift the barrier.", "On the potential's vacancy and saddle, r²SCAN+U found forces of 0.48 eV/Å (rms). Relaxing them in r²SCAN+U moved atoms by up to 0.17 Å. That took 3 steps for the vacancy and 4 steps for the saddle.", "The easiest path, which crosses the crystal along ⟨110⟩, or along a like direction in a separate row, takes 0.60 eV, by a calculation that rests partly on structures which only the potential relaxed.", "To the potential this lattice is squeezed, with a mean pressure of 10.2 GPa, which can shift its own values. PET-OMat learned the oxides and fluorides of V with a Hubbard U. PET-OMat takes no spins as input, and learned mostly from parallel ones.", "In the supercell the potential has 1.09 eV for the saddle that limits its own easiest path, and on the same structures, with no atom moved, a second potential, MACE-MPA-0, has 0.87 eV.", "The search follows a limited number of forms and hops, and can miss a lower path. Of 18 candidate hops, 10 were followed to a saddle.", "The remaining notes are on the crystal's structure and ground state.", "The magnetic order is undecided, since the lowest states are too close to rank with confidence.", "The gap depends on the order: in r²SCAN+U and on the same k-points, another state, with opposed spins and no net moment, has a gap that is 0.41 eV wider."]}, "run_times": {"this_property": ["The learned potential PET-OMat, relaxations and nudged elastic bands for a vacancy's hops (71 atoms, at least 10 paths, minima and saddles relaxed again with 287 atoms): 3.6 min on 16 vCPUs (AMD EPYC).", "The learned potential PET-OMat, finite-difference Hessian to precondition DFT's steps, 12 runs (71 atoms): 30 to 61 s each on 4 vCPUs (AMD EPYC), summing to 8.1 min.", "r²SCAN+U single point, 67 runs (71 atoms, 6 k-points, spin-polarised, charged cell): 37 s to 5.1 min each on 16 vCPUs, summing to 2.0 h.", "Together these used 33 vCPU-hours."]}}